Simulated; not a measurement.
{"series": "The residual resistivity of CoAl (CsCl type) with defects, about 12 for each 100 of all the crystal's sites", "what_changes": "the defect", "about": "These values are gathered from the members' own records, and the series may have further members that aren't given here. A pair of members is compared in the methods that have both. The methods disagree on it if two put it in opposite orders, each by more than any stated margin, and it's otherwise too close to tell if one is within that margin. Signs are counted likewise. A percentage is null where the mean size is within the margin. Agreement between methods doesn't show that they're right.", "quantities": [{"quantity": "the residual resistivity, in µΩ·cm", "methods_and_checks": [{"for": ["Al on sites of Co", "Co on sites of Al", "vacancies on sites of Al", "vacancies on sites of Co"], "about": "The Kubo–Greenwood formula on plane-wave DFT in VASP, with our own extrapolation from an added scattering rate η to none, in three random supercells of about 200 sites, with their atoms at rest after relaxations by a learned potential and then PBEsol. The cells' scatter leaves a value unsure by several per cent or more, in all the methods alike, so close members' order is unsure. We didn't calculate whether a crystal would hold so much disorder. We compared about 680 of our results with about 3 defects for each 100 sites, in PBEsol, with the dilute limit by another method and program, which they needn't match exactly. In hosts with ample carriers, about 530 defects with no spin gave a median of 0.99 times that limit, with four fifths between 0.78 and 1.22 times, and all between 0.3 and 2.5. Another 70 weak scatterers, whose limit is under 5 µΩ·cm, gave 0.8 to 2.3 times, and 34 that were run with spin 0.2 to 1.9. In semimetals and other hosts with few carriers, 46 gave 0.1 to 3.3 times. That leaves out the cases that we call unresolved and ten whose guests lay in another place, and no larger amount was compared. The functionals share these errors, so their spread is no bound on them. This method narrowly passed its lab check on crystals. r²SCAN (or PBEsol, for three with moments) was off by a factor of 1.32 on average, where our limit for passing is 1.35, against the measured residual resistivities of 21 crystals with 2 to 26% of vacancies or solutes. It gave 0.6 to 1.3 times the measured value, but 3.5 times for one nitride whose perfect crystal is unstable. It put in the right order all ten pairs that differ only in amount, and whose measured values differ by over 20%. None had interstitials or exchanged atoms, and none was of NiAl, TiN, Ru, Mo, Rh or Ir."}, {"for": ["C between the sites", "O between the sites"], "about": "The Kubo–Greenwood formula on plane-wave DFT in VASP, with our own extrapolation from an added scattering rate η to none, in three random supercells of about 200 sites, with their atoms at rest after relaxations by a learned potential and then PBEsol. That potential alone chose the place between the sites. The cells' scatter leaves a value unsure by several per cent or more, in all the methods alike, so close members' order is unsure. We didn't calculate whether a crystal would hold so much disorder. We compared about 680 of our results with about 3 defects for each 100 sites, in PBEsol, with the dilute limit by another method and program, which they needn't match exactly. In hosts with ample carriers, about 530 defects with no spin gave a median of 0.99 times that limit, with four fifths between 0.78 and 1.22 times, and all between 0.3 and 2.5. Another 70 weak scatterers, whose limit is under 5 µΩ·cm, gave 0.8 to 2.3 times, and 34 that were run with spin 0.2 to 1.9. In semimetals and other hosts with few carriers, 46 gave 0.1 to 3.3 times. That leaves out the cases that we call unresolved and ten whose guests lay in another place, and no larger amount was compared. The functionals share these errors, so their spread is no bound on them. This method narrowly passed its lab check on crystals. r²SCAN (or PBEsol, for three with moments) was off by a factor of 1.32 on average, where our limit for passing is 1.35, against the measured residual resistivities of 21 crystals with 2 to 26% of vacancies or solutes. It gave 0.6 to 1.3 times the measured value, but 3.5 times for one nitride whose perfect crystal is unstable. It put in the right order all ten pairs that differ only in amount, and whose measured values differ by over 20%. None had interstitials or exchanged atoms, and none was of NiAl, TiN, Ru, Mo, Rh or Ir."}], "members": [{"member": "Al on sites of Co", "note": "Its moments began parallel, and its electrons' spins never flip. Unaligned moments or spin–orbit coupling could raise the value. r²SCAN tends to overestimate metals' moments. The methods differ by over 30%.", "PBEsol": 93.9, "LDA": 94.7}, {"member": "C between the sites", "note": "Its moments began parallel, and its electrons' spins never flip. Unaligned moments or spin–orbit coupling could raise the value. r²SCAN tends to overestimate metals' moments. A cell changed its shape by 4%, which a film's surroundings might not allow. A relaxation stopped early, with forces of up to 0.30 eV/Å and pressures of up to 0.4 GPa.", "PBEsol": 168.0, "LDA": 158.0}, {"member": "Co on sites of Al", "note": "Its moments began parallel, and its electrons' spins never flip. Unaligned moments or spin–orbit coupling could raise the value, perhaps severalfold, as in PBEsol one spin conducts 9 times as well as the other. r²SCAN tends to overestimate metals' moments. The methods differ by over 30%.", "PBEsol": 80.6, "LDA": 104.0}, {"member": "O between the sites", "PBEsol": 220.0, "LDA": 207.0}, {"member": "vacancies on sites of Al", "note": "In LDA the cells differ so much that the value is over 15% unsure. Its moments are collinear, in the lowest order of one or two starts, and its electrons' spins never flip. Unaligned moments or spin–orbit coupling could raise the value. r²SCAN tends to overestimate metals' moments. A relaxation stopped early, with forces of up to 0.58 eV/Å and pressures of up to 0.4 GPa.", "PBEsol": 87.8, "LDA": 88.3}, {"member": "vacancies on sites of Co", "note": "Its moments began parallel, and its electrons' spins never flip. Unaligned moments or spin–orbit coupling could raise the value. r²SCAN tends to overestimate metals' moments.", "PBEsol": 107.0, "LDA": 104.0}]}]}